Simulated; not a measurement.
{"formula": "Pa2O4Te", "space_group": "R-3m", "property": "relaxed structure and formation energy", "method": {"name": "r²SCAN", "program": "dft", "known_error": "On compounds of Pa to Cm in our tests, with or without rVV10, it missed over 50 measured formation enthalpies by 0.07 to 0.08 eV per atom and 147 volumes by 2.2% on average. Its competing phases and elements may have used any of our builds. Put on one zero, their energies agreed within 0.13 meV per atom in nine of ten, but about one magnetic run in fifty ended in another state."}, "notes": ["A learned potential took the relaxation's first steps, and DFT finished it. No distortion of lower symmetry was looked for, except any that an order of spins or orbitals brings, so the crystal may be unstable against one.", "The values with spin–orbit coupling rest on a further run, with no atom moved. All the others leave it out. With Pa to Cm we haven't tested the coupling's effect on the formation energy against measurement, and it can differ much between functionals and between programs.", "The hull is built from a list of measured and predicted phases of these elements, in the same method. Most of those were relaxed by a learned potential and then loosely by DFT, which in a few left the potential's cell as it was.", "In our tests the cohesive energies of Th to Cm missed by up to 1 eV per atom.", "A label such as O1 counts that element's sites, in the structure's order.", "Our list of phases has no other structure of this formula, so none was compared.", "Few compounds of Pa have been made, so a missing competing phase is likelier than usual.", "Protactinium has no stable isotope, so this crystal is radioactive.", "Where empty 5f levels set the gap, that in r²SCAN can be far narrower than a hybrid functional's, and we haven't tested it against measurement."], "caution": "Some of these results are doubtful; see the notes after them.", "structure": {"cell": {"a": 3.89, "c": 24.556}, "sites": [["Pa", "6c", 0, 0, 0.23], ["O", "6c", 0, 0, 0.1404], ["O", "6c", 0, 0, 0.4289], ["Te", "3a", 0, 0, 0]], "relaxed_in": "r²SCAN", "before_relaxation": {"source": "a calculated one from the Alexandria database", "space_group": "R-3m", "cell": {"a": 3.89, "c": 24.92}, "sites": [["Pa", "6c", 0, 0, 0.2297], ["O", "6c", 0, 0, 0.1403], ["O", "6c", 0, 0, 0.4275], ["Te", "3a", 0, 0, 0]]}}, "values": {"formation_energy_eV_per_atom": -3.304, "energy_above_hull_meV_per_atom": 0, "cohesive_energy_eV_per_atom": 7.07, "band_gap_eV": 0.1, "gap_is_direct": false, "least_direct_gap_eV": 0.23, "density_g_per_cm3": 10.12, "volume_Å3_per_atom": 15.33, "magnetic_order": "none", "formation_energy_with_spin_orbit_eV_per_atom": -3.329, "band_gap_with_spin_orbit_eV": 0.0, "states_at_fermi_level_with_spin_orbit_per_eV_per_atom": null, "dimensions_of_bonding": 3, "is_polar": false, "nearest_neighbours_Å": {"Pa–O": 2.2, "O–Te": 3.25}, "neighbours": {"Pa": "7 O (1 at 2.20, 3 at 2.25 and 3 at 2.42 Å) and 3 Te at 3.39 Å", "O1": "4 Pa (1 at 2.20 and 3 at 2.42 Å)", "O2": "3 Pa at 2.25 Å", "Te": "6 O at 3.25 Å and 6 Pa at 3.39 Å"}, "shortest_distances_of_other_pairs_Å": {"Pa–Pa": 3.84}, "lowest_mixture_of_other_formulas": [{"formula": "PaO2", "space_group": "Fm-3m", "share_of_atoms": 0.857, "formation_energy_eV_per_atom": -3.833, "structure_is_from": "the Materials Project"}, {"formula": "Te", "share_of_atoms": 0.143}], "energy_above_that_mixture_meV_per_atom": -19}, "notes_on_the_results": {"notes": ["With a gap as narrow as this crystal's, r²SCAN can put the wrong valley lowest, as it does in Ge.", "Through its 7 O and 3 Te, Pa shares faces with 6 Pa, edges with 6 Pa, and corners with 3 Pa.", "The formation energy is relative to tetragonal Pa, O₂ molecules and trigonal Te.", "The relaxed crystal is itself among the listed phases, one from Alexandria.", "No moments survive from a start with parallel spins.", "The band gap is indirect, from Γ to a point near k = (0.23, 0.23, 0). The least direct gap lies at Γ. Here k is in the reciprocal axes of the conventional cell.", "With spin–orbit coupling it has no gap, as the valence and conduction bands overlap by at least 0.15 eV.", "No value is given for the states at the Fermi level with spin–orbit coupling, since the states vary too steeply with energy there for an average to describe them."]}, "run_times": {"relaxation_and_ground_state": ["The learned potential PET-MAD, first guess at the structure, which DFT may not use (7 atoms): 15 s on 4 vCPUs (AMD EPYC).", "r²SCAN single point, 5 runs (7 atoms): from 8 s (242 k-points, light settings) to 17 s (968 k-points) on 4 vCPUs (Intel Xeon), summing to 63 s.", "r²SCAN relaxation, 2 runs (7 atoms, 432 k-points, spin-polarised, 8 steps): 15 to 20 s each on 16 vCPUs (Intel Xeon).", "r²SCAN relaxation (7 atoms, 432 k-points, 2 steps): 12 s on 4 vCPUs (Intel Xeon).", "r²SCAN single point with band energies (7 atoms, 400 k-points, bands at 277 k-points): 18 s on 16 vCPUs (Intel Xeon).", "r²SCAN single point with band energies, 2 runs (7 atoms, 400 k-points): 10 s (bands at 3 k-points) and 15 s (bands at 26 k-points) on 4 vCPUs (Intel Xeon).", "r²SCAN+SOC single point with band energies (7 atoms, 338 k-points, bands at 11 k-points): 17 s on 16 vCPUs (Intel Xeon).", "r²SCAN+SOC single point with density of states (7 atoms, 256 k-points, 2,048-point k-mesh for the density of states): 21 s on 16 vCPUs (Intel Xeon).", "Together these used 32 vCPU-minutes."]}}